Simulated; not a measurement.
{"formula": "TiTa2S6", "space_group": "C2/m", "property": "optical response and colour of a metal", "method": {"name": "r²SCAN+rVV10", "program": "dft", "known_error": "In our tests on 21 metals, its reflectance near 633 nm missed the measured one by 4 percentage points in the median, but by 19 to 28 in copper, TiN and AuAl₂, and in an earlier test by 38 in VN."}, "notes": ["The spectrum is that of independent particles, without local fields or spin–orbit coupling. The free electrons' damping isn't calculated, but taken as 0.1 eV. The transitions between bands are smeared by 0.1 eV, and their lifetimes, which would smooth peaks and dips, are left out.", "A reflectance is a flat surface's at normal incidence, and the colour is that of its mirror reflection in daylight. They and ε are means over polarisations. The film is free-standing and has that mean ε, and the sunlight is AM1.5G. The sphere is far smaller than the wavelength, and a value for a range is a mean over photon energy. The dip is the lowest clear local minimum from 390 to 750 nm, and its place is only rough.", "Local fields would change ε most for light polarised perpendicular to its layers.", "The lowest plasmon is taken as the first energy at which ε₁ rises through zero with an ε₂ under 2, or under 5 if that zero is sharp. The strongest peak of energy loss can lie far higher. Over 8 eV ε₁ often grazes zero, so the plasmon can be many eV wide, and another zero could have counted. Its energy hasn't been tested against measurement."], "structure": {"cell": {"a": 15.539, "b": 3.375, "c": 7.171, "beta": 108.05}, "sites": [["Ti", "2a", 0, 0, 0], ["Ta", "4i", 0.3362, 0, 0.6692], ["S", "4i", 0.1647, 0, 0.0831], ["S", "4i", 0.168, 0, 0.5848], ["S", "4i", 0.4995, 0, 0.7548]], "relaxed_in": "r²SCAN+rVV10", "starting_structure": "a calculated one from the Alexandria database"}, "values": {"unscreened_plasma_energy_of_free_electrons_eV": 3.97, "least_unscreened_plasma_energy_over_polarisations_eV": 1.34, "polarisation_of_plasmon_and_onset": "in the direction in which the crystal conducts best", "lowest_plasmon_eV": 21.31, "interband_onset_eV": null, "reflectance_percent": {"450 nm": 23, "550 nm": 41, "633 nm": 42, "650 nm": 41}, "permittivity_at_633_nm": {"ε1": 2.4, "ε2": 10}, "dip_in_reflectance": {"wavelength_nm": 390, "reflectance_percent": 18}, "interband_ε2": {"0.5 eV": 3.2, "0.75 eV": 1.1, "1 eV": 3.0, "1.25 eV": 6.8, "1.5 eV": 7.5, "2 eV": 9.8, "3 eV": 3.3, "5 eV": 7.8}, "colour_CIELAB": {"L*": 69, "a*": -3, "b*": 21, "C*": 22}, "sunlight_absorbed_by_an_opaque_piece_percent": 60, "daylight_through_a_10_nm_film_percent": 52, "width_of_hyperbolic_range_eV": 0.48, "absorption_of_a_small_sphere_in_water_um2_per_um3": {"400 to 700 nm": 21, "700 to 1350 nm": 8.1}, "mean_interband_ε2_from_800_to_2500_nm": 4.1}, "ground_state": {"method": "r²SCAN+rVV10", "program": "dft", "energy_above_hull_meV_per_atom": 15, "magnetic_order": "none"}, "notes_on_the_results": {"notes": ["The free electrons' plasma energy is 3.97 eV (4.9 along b, 4.6 at 51° from a and 1.3 at 33° from c). The plasmon is given for light polarised in the direction in which the crystal conducts best. That polarisation's ε₁ first rises through zero at 1.38 eV, but with an ε₂ of 11 that is too damped to count as a plasmon. The lowest zero that is sharp, or has little loss, is the plasmon at 21.31 eV.", "Up to 8 eV, the mean ε₂ of the transitions between bands has local peaks of 10 at 1.9 eV and 9.3 at 5.6 eV. For light polarised in the direction in which the crystal conducts best, the ε₂ of the transitions between bands is already over 1 at 0.3 eV, the lowest energy that is looked at, so no onset is given. A clear window, in which it stays under 1 just above the plasmon, is looked for only where the plasmon lies under 5 eV.", "At 633 nm, by axis, ε is −1.2 + 12i along b, −1.1 + 15i at 51° from a and 9.4 + 3.9i at 33° from c. Depending on the polarisation, the reflectance runs from 28 to 51%, a contrast of 23 points.", "Between 0.5 and 5 eV, a small sphere of it in water absorbs with its most prominent peak at 2.50 eV, where its cross-section for each volume is 32 μm² per μm³ and ε is −1.4 + 4.9i for the polarisation that absorbs most. The sphere's plasmon needs ε₁ near −3.5 and a small ε₂.", "From 0.51 eV to 0.99 eV the crystal is hyperbolic: ε₁ is negative for one polarisation and positive for another, and in both larger in size than ε₂. The loss matters least at 0.72 eV, where ε is −29 + 7.0i at 51° from a and 5.2 + 0.55i at 33° from c. Its lower end is set by the positive ε₁, and just beyond it ε is 1.4 + 1.6i at 33° from c. Its upper end is set by the negative ε₁, and just beyond it ε is −6.6 + 7.1i along b."]}, "run_times": {"this_property": ["r²SCAN+rVV10 single point with independent-particle optics (9 atoms, 405 k-points, 105 bands, k·p interpolation between the k-points): 29 s on 16 vCPUs (AMD EPYC)."]}}